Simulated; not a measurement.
{"series": "on α-cristobalite SiO₂(101) with 4.9 single silanols per nm²: first SiH₂L₂ binds at O–H and loses L as HL; and in this step the grafted group's L loses an alkene", "what_changes": "the ligand L", "about": "These values are gathered from the members' own records, and the series may have further members that aren't given here. A pair of members is compared in the methods that have both. The methods disagree on it if two put it in opposite orders, each by more than any stated margin, and it's otherwise too close to tell if one is within that margin. Signs are counted likewise. A percentage is null where the mean size is within the margin. Agreement between methods doesn't show that they're right.", "quantities": [{"quantity": "the barrier from the lowest earlier minimum on the surface to the saddle, in eV", "methods_and_checks": ["Plane-wave PAW DFT on slabs in the DFT code, with no zero-point terms. A learned potential proposed the structures, r²SCAN+rVV10 converged them, and any other method is a single point on those. This sort of step hasn't been checked against measurements. Where 17 of our saddles' energies from the gas were set against experiments, mostly for small molecules on silicon and metals, r²SCAN+rVV10 was off by 0.38 eV on average (70% of their mean size), and too low in 16. On the same structures the error was 0.30 eV (55%) in rev-vdW-DF2, 0.28 eV (51%) in RPBE. RPBE has no dispersion term, so can put a state that dispersion binds, as it does a large adsorbed molecule, far too high. The methods' agreement is therefore also counted without it. A value “on a cluster” is a hybrid's on the slab, corrected to the named method on a cluster that is cut from it, and so isn't independent of that hybrid's."], "members": [{"member": "NEt₂", "r²SCAN+rVV10": 2.02, "CCSD(T) on a cluster": 2.35, "HSE06-D3(BJ)": 2.23, "rev-vdW-DF2": 1.93, "RPBE": 2.03, "ωB97M-V": 2.3}, {"member": "NHtBu", "r²SCAN+rVV10": 1.86, "CCSD(T) on a cluster": 2.25, "HSE06-D3(BJ)": 2.07, "rev-vdW-DF2": 1.73, "RPBE": 1.83, "ωB97M-V": 2.16}], "agreement": {"margin": 0.03, "all methods but CCSD(T) on a cluster and RPBE": {"on_each_member's_sign": {"agree": 2, "disagree": 0}, "on_each_pair's_order": {"agree": 1, "disagree": 0}}, "all methods": {"on_each_member's_sign": {"agree": 2, "disagree": 0}, "on_each_pair's_order": {"agree": 1, "disagree": 0}}, "HSE06-D3(BJ) against r²SCAN+rVV10": {"on_each_member's_sign": {"agree": 2, "disagree": 0}, "on_each_pair's_order": {"agree": 1, "disagree": 0}, "mean_difference": 0.21, "mean_absolute_difference_as_percent_of_the_mean_size": 10.8, "mean_absolute_difference_in_changes_between_members_as_percent_of_their_mean_size": 0.0}, "rev-vdW-DF2 against r²SCAN+rVV10": {"on_each_member's_sign": {"agree": 2, "disagree": 0}, "on_each_pair's_order": {"agree": 1, "disagree": 0}, "mean_difference": -0.11, "mean_absolute_difference_as_percent_of_the_mean_size": 5.7, "mean_absolute_difference_in_changes_between_members_as_percent_of_their_mean_size": 25.0}, "ωB97M-V against r²SCAN+rVV10": {"on_each_member's_sign": {"agree": 2, "disagree": 0}, "on_each_pair's_order": {"agree": 1, "disagree": 0}, "mean_difference": 0.29, "mean_absolute_difference_as_percent_of_the_mean_size": 14.9, "mean_absolute_difference_in_changes_between_members_as_percent_of_their_mean_size": 12.5}, "CCSD(T) on a cluster against r²SCAN+rVV10": {"on_each_member's_sign": {"agree": 2, "disagree": 0}, "on_each_pair's_order": {"agree": 1, "disagree": 0}, "mean_difference": 0.36, "mean_absolute_difference_as_percent_of_the_mean_size": 18.6, "mean_absolute_difference_in_changes_between_members_as_percent_of_their_mean_size": 37.5}, "RPBE against r²SCAN+rVV10": {"on_each_member's_sign": {"agree": 2, "disagree": 0}, "on_each_pair's_order": {"agree": 1, "disagree": 0}, "mean_difference": -0.01, "mean_absolute_difference_as_percent_of_the_mean_size": 1.0, "mean_absolute_difference_in_changes_between_members_as_percent_of_their_mean_size": 25.0}}}, {"quantity": "the largest rise on the whole way from the reactants to the products, any desorption included, in eV", "methods_and_checks": ["Plane-wave PAW DFT on slabs in the DFT code, with no zero-point terms. A learned potential proposed the structures, r²SCAN+rVV10 converged them, and any other method is a single point on those. This sort of step hasn't been checked against measurements. Where 17 of our saddles' energies from the gas were set against experiments, mostly for small molecules on silicon and metals, r²SCAN+rVV10 was off by 0.38 eV on average (70% of their mean size), and too low in 16. On the same structures the error was 0.30 eV (55%) in rev-vdW-DF2, 0.28 eV (51%) in RPBE. RPBE has no dispersion term, so can put a state that dispersion binds, as it does a large adsorbed molecule, far too high. The methods' agreement is therefore also counted without it. A value “on a cluster” is a hybrid's on the slab, corrected to the named method on a cluster that is cut from it, and so isn't independent of that hybrid's."], "members": [{"member": "NEt₂", "r²SCAN+rVV10": 2.02, "CCSD(T) on a cluster": 2.35, "HSE06-D3(BJ)": 2.23, "rev-vdW-DF2": 1.93, "RPBE": 2.03, "ωB97M-V": 2.3}, {"member": "NHtBu", "r²SCAN+rVV10": 1.86, "CCSD(T) on a cluster": 2.25, "HSE06-D3(BJ)": 2.07, "rev-vdW-DF2": 1.73, "RPBE": 1.83, "ωB97M-V": 2.16}], "agreement": {"margin": 0.03, "all methods but CCSD(T) on a cluster and RPBE": {"on_each_member's_sign": {"agree": 2, "disagree": 0}, "on_each_pair's_order": {"agree": 1, "disagree": 0}}, "all methods": {"on_each_member's_sign": {"agree": 2, "disagree": 0}, "on_each_pair's_order": {"agree": 1, "disagree": 0}}, "HSE06-D3(BJ) against r²SCAN+rVV10": {"on_each_member's_sign": {"agree": 2, "disagree": 0}, "on_each_pair's_order": {"agree": 1, "disagree": 0}, "mean_difference": 0.21, "mean_absolute_difference_as_percent_of_the_mean_size": 10.8, "mean_absolute_difference_in_changes_between_members_as_percent_of_their_mean_size": 0.0}, "rev-vdW-DF2 against r²SCAN+rVV10": {"on_each_member's_sign": {"agree": 2, "disagree": 0}, "on_each_pair's_order": {"agree": 1, "disagree": 0}, "mean_difference": -0.11, "mean_absolute_difference_as_percent_of_the_mean_size": 5.7, "mean_absolute_difference_in_changes_between_members_as_percent_of_their_mean_size": 25.0}, "ωB97M-V against r²SCAN+rVV10": {"on_each_member's_sign": {"agree": 2, "disagree": 0}, "on_each_pair's_order": {"agree": 1, "disagree": 0}, "mean_difference": 0.29, "mean_absolute_difference_as_percent_of_the_mean_size": 14.9, "mean_absolute_difference_in_changes_between_members_as_percent_of_their_mean_size": 12.5}, "CCSD(T) on a cluster against r²SCAN+rVV10": {"on_each_member's_sign": {"agree": 2, "disagree": 0}, "on_each_pair's_order": {"agree": 1, "disagree": 0}, "mean_difference": 0.36, "mean_absolute_difference_as_percent_of_the_mean_size": 18.6, "mean_absolute_difference_in_changes_between_members_as_percent_of_their_mean_size": 37.5}, "RPBE against r²SCAN+rVV10": {"on_each_member's_sign": {"agree": 2, "disagree": 0}, "on_each_pair's_order": {"agree": 1, "disagree": 0}, "mean_difference": -0.01, "mean_absolute_difference_as_percent_of_the_mean_size": 1.0, "mean_absolute_difference_in_changes_between_members_as_percent_of_their_mean_size": 25.0}}}, {"quantity": "the reaction energy, in eV", "methods_and_checks": ["Plane-wave PAW DFT on slabs in the DFT code, with no zero-point terms. A learned potential proposed the structures, r²SCAN+rVV10 converged them, and any other method is a single point on those. This sort of step hasn't been checked against measurements. Where 17 of our saddles' energies from the gas were set against experiments, mostly for small molecules on silicon and metals, r²SCAN+rVV10 was off by 0.38 eV on average (70% of their mean size), and too low in 16. On the same structures the error was 0.30 eV (55%) in rev-vdW-DF2, 0.28 eV (51%) in RPBE. RPBE has no dispersion term, so can put a state that dispersion binds, as it does a large adsorbed molecule, far too high. The methods' agreement is therefore also counted without it. A value “on a cluster” is a hybrid's on the slab, corrected to the named method on a cluster that is cut from it, and so isn't independent of that hybrid's."], "members": [{"member": "NEt₂", "r²SCAN+rVV10": 0.89, "CCSD(T) on a cluster": 0.79, "HSE06-D3(BJ)": 0.91, "rev-vdW-DF2": 0.83, "RPBE": 0.31, "ωB97M-V": 0.83}, {"member": "NHtBu", "r²SCAN+rVV10": 0.92, "CCSD(T) on a cluster": 0.89, "HSE06-D3(BJ)": 0.94, "rev-vdW-DF2": 0.84, "RPBE": 0.11, "ωB97M-V": 0.9}], "agreement": {"margin": 0.03, "all methods but CCSD(T) on a cluster and RPBE": {"on_each_member's_sign": {"agree": 2, "disagree": 0}, "on_each_pair's_order": {"agree": 0, "disagree": 0, "too_close_to_tell": 1}}, "all methods": {"on_each_member's_sign": {"agree": 2, "disagree": 0}, "on_each_pair's_order": {"agree": 0, "disagree": 1}}, "HSE06-D3(BJ) against r²SCAN+rVV10": {"on_each_member's_sign": {"agree": 2, "disagree": 0}, "on_each_pair's_order": {"agree": 0, "disagree": 0, "too_close_to_tell": 1}, "mean_difference": 0.02, "mean_absolute_difference_as_percent_of_the_mean_size": 2.2, "mean_absolute_difference_in_changes_between_members_as_percent_of_their_mean_size": 0.0}, "rev-vdW-DF2 against r²SCAN+rVV10": {"on_each_member's_sign": {"agree": 2, "disagree": 0}, "on_each_pair's_order": {"agree": 0, "disagree": 0, "too_close_to_tell": 1}, "mean_difference": -0.07, "mean_absolute_difference_as_percent_of_the_mean_size": 7.7, "mean_absolute_difference_in_changes_between_members_as_percent_of_their_mean_size": 66.7}, "ωB97M-V against r²SCAN+rVV10": {"on_each_member's_sign": {"agree": 2, "disagree": 0}, "on_each_pair's_order": {"agree": 0, "disagree": 0, "too_close_to_tell": 1}, "mean_difference": -0.04, "mean_absolute_difference_as_percent_of_the_mean_size": 4.4, "mean_absolute_difference_in_changes_between_members_as_percent_of_their_mean_size": 133.3}, "CCSD(T) on a cluster against r²SCAN+rVV10": {"on_each_member's_sign": {"agree": 2, "disagree": 0}, "on_each_pair's_order": {"agree": 0, "disagree": 0, "too_close_to_tell": 1}, "mean_difference": -0.065, "mean_absolute_difference_as_percent_of_the_mean_size": 7.2, "mean_absolute_difference_in_changes_between_members_as_percent_of_their_mean_size": 233.3}, "RPBE against r²SCAN+rVV10": {"on_each_member's_sign": {"agree": 2, "disagree": 0}, "on_each_pair's_order": {"agree": 0, "disagree": 0, "too_close_to_tell": 1}, "mean_difference": -0.695, "mean_absolute_difference_as_percent_of_the_mean_size": 76.8, "mean_absolute_difference_in_changes_between_members_as_percent_of_their_mean_size": 766.7}}}]}